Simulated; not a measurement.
{"formula": "ZrRhPt", "space_group": "P6_3/mmc", "property": "Bader charges", "method": {"name": "r²SCAN, with Bader's analysis of the density", "program": "our DFT code", "known_error": "In our tests on over 100 crystals, our DFT code's and VASP's mean charges of an element differed by 0.01 e in the median, and by about 0.3 e at most, in perchlorates, where our DFT code's match a calculation with all the electrons."}, "notes": ["A Bader charge is not an oxidation state: in a salt it's usually smaller, and in an alloy it also counts how the atoms share the space.", "Our own script averages the atoms' charges, and gives any maximum of the density on a bond between two like atoms of a non-metal or metalloid to those atoms.", "Electrons between the atoms, as in an electride, count as an atom's unless the density has a maximum there.", "The values leave out spin–orbit coupling."], "structure": {"cell": {"a": 4.549, "c": 5.529}, "sites": [["Zr", "2c", "1/3", "2/3", 0.25], ["Rh", "2d", "1/3", "2/3", 0.75], ["Pt", "2a", 0, 0, 0]], "relaxed_in": "r²SCAN", "starting_structure": "a calculated one from the Alexandria database"}, "values": {"mean_charges_e": {"Zr": 1.8, "Rh": -0.84, "Pt": -0.96}, "mean_basin_volumes_Å3": {"Zr": 12.1, "Rh": 17.7, "Pt": 19.8}}, "ground_state": {"method": "r²SCAN", "program": "our DFT code", "energy_above_hull_meV_per_atom": 54, "magnetic_order": "none"}, "run_times": {"this_property": ["Our DFT code, r²SCAN single point with Bader charges (6 atoms, 1,089 k-points): 14 s on 4 vCPUs (AMD EPYC)."]}}